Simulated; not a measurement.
{"formula": "Cs6Ho21Te34Cl", "space_group": "C2/m", "property": "relaxed structure and formation energy", "method": {"name": "r²SCAN+rVV10", "program": "our DFT code"}, "notes": ["A learned potential took the relaxation's first steps, and DFT finished it. No distortion of lower symmetry was looked for, except any that an order of spins or orbitals brings, so the crystal may be unstable against one.", "The hull is built from a list of measured and predicted phases of these elements, in the same method. Most of those were relaxed by a learned potential and then loosely by DFT, which in a few left the potential's cell as it was.", "A label such as Cs1 counts that element's sites, in the structure's order.", "Our list of phases has no other structure of this formula, so none was compared.", "Ho is calculated as trivalent, with its 4f electrons held in the core, so their moment and levels are left out. Its PAW file is pslibrary's, regenerated with an added f projector that was set by agreement with VASP.", "Holding 4f in the core leaves false steps in formation energy from one lanthanide to the next. The energy above the hull mostly cancels these steps. A frozen 4f shell overstates the lanthanides' contraction. In our r²SCAN tests against measured cells, insulators' volumes were typically 2% too large with Pr or Nd and 1 to 2% too small with Dy to Tm, against 0.5% too large with Y, La or Lu.", "Without spin–orbit coupling, a narrow gap in r²SCAN+rVV10 of a compound of Sb, Te, Hg or Tl can be too wide as well as too narrow."], "values": {"formation_energy_eV_per_atom": -1.702, "energy_above_hull_meV_per_atom": 0, "band_gap_eV": 1.01, "gap_is_direct": false, "least_direct_gap_eV": 1.05, "density_g_per_cm3": 6.39, "volume_Å3_per_atom": 36.17, "magnetic_order_without_4f_moments": "none", "dimensions_of_bonding": 3, "is_polar": false, "nearest_neighbours_Å": {"Ho–Te": 2.92, "Cs–Cl": 3.53}, "neighbours": {"Cs1 and Cs2": "1 Cl at 3.53 to 3.57 Å and 8 Te at 3.92 to 4.29 Å", "Ho1, Ho2, Ho3, Ho4, Ho5, Ho6, Ho7 and Ho8": "6 Te at 2.92 to 3.15 Å [HoTe₆ octahedron, angles 86 to 94°]", "Te1": "5 Ho (2 at 3.09, 1 at 3.10 and 2 at 3.15 Å)", "Te2, Te3 and Te7": "3 Ho at 3.02 to 3.07 Å and 3 Cs at 4.22 to 4.29 Å", "Te4, Te5, Te6, Te8 and Te10": "4 Ho at 3.01 to 3.12 Å and 1 Cs at 3.96 to 3.99 Å", "Te9": "3 Ho (1 at 2.92, 1 at 2.94 and 1 at 3.03 Å) and 1 Cs at 3.92 Å", "Cl": "6 Cs (2 at 3.53 and 4 at 3.57 Å)"}, "lowest_mixture_of_other_formulas": [{"formula": "CsHo3Te5", "space_group": "Pnma", "share_of_atoms": 0.823, "formation_energy_eV_per_atom": -1.674, "structure_is_from": "the Materials Project"}, {"formula": "Ho2Te3", "space_group": "Fddd", "share_of_atoms": 0.152, "formation_energy_eV_per_atom": -1.662, "structure_is_from": "the Materials Project"}, {"formula": "Cs3Ho2Cl9", "space_group": "R-3c", "share_of_atoms": 0.025, "formation_energy_eV_per_atom": -2.636, "structure_is_by_analogy": true}], "energy_above_that_mixture_meV_per_atom": -5}, "measured": ["Measured at an unlisted temperature: a = 18.779 Å, b = 21.486 Å, c = 14.296 Å and β = 128.63° (Lin et al., Inorganic Chemistry, 2012; COD 4328913). The relaxed volume is 0.5% smaller. In the measured cell, the relaxed fractional coordinates put every atom within 0.02 Å of its measured place.", "Measured: volume 36.34 Å³/atom (293 K, diffraction)."], "structure": {"cell": {"a": 18.751, "b": 21.466, "c": 14.265, "beta": 128.63}, "sites": [["Cs", "4i", 0.2821, 0, 0.4264], ["Cs", "8j", 0.0755, 0.3827, 0.721], ["Ho", "2a", 0, 0, 0], ["Ho", "4g", 0, 0.1996, 0], ["Ho", "4g", 0, 0.4027, 0], ["Ho", "4h", 0, 0.1021, 0.5], ["Ho", "4i", 0.2558, 0, 0.7496], ["Ho", "8j", 0.1293, 0.2019, 0.3782], ["Ho", "8j", 0.1311, 0.1016, 0.8891], ["Ho", "8j", 0.2484, 0.2056, 0.7498], ["Te", "4i", 0.066, 0, 0.6906], ["Te", "4i", 0.1918, 0, 0.0715], ["Te", "4i", 0.4411, 0, 0.8092], ["Te", "8j", 0.0609, 0.099, 0.1891], ["Te", "8j", 0.0613, 0.1991, 0.6893], ["Te", "8j", 0.0641, 0.3007, 0.1882], ["Te", "8j", 0.1836, 0.3038, 0.5578], ["Te", "8j", 0.1869, 0.101, 0.5618], ["Te", "8j", 0.1871, 0.2008, 0.0623], ["Te", "8j", 0.1872, 0.3997, 0.0652], ["Cl", "2d", 0, 0.5, 0.5]], "relaxed_in": "r²SCAN+rVV10", "before_relaxation": {"source": "a measured one from the Crystallography Open Database", "space_group": "C2/m", "cell": {"a": 18.779, "b": 21.486, "c": 14.296, "beta": 128.63}, "sites": [["Cs", "4i", 0.2819, 0, 0.4264], ["Cs", "8j", 0.0754, 0.3825, 0.7214], ["Ho", "2a", 0, 0, 0], ["Ho", "4g", 0, 0.1996, 0], ["Ho", "4g", 0, 0.4027, 0], ["Ho", "4h", 0, 0.1022, 0.5], ["Ho", "4i", 0.2558, 0, 0.7497], ["Ho", "8j", 0.1294, 0.202, 0.3782], ["Ho", "8j", 0.1309, 0.1015, 0.8889], ["Ho", "8j", 0.2483, 0.2055, 0.7496], ["Te", "4i", 0.0661, 0, 0.6905], ["Te", "4i", 0.1912, 0, 0.0704], ["Te", "4i", 0.4408, 0, 0.8096], ["Te", "8j", 0.0611, 0.0991, 0.1892], ["Te", "8j", 0.0614, 0.1991, 0.6898], ["Te", "8j", 0.064, 0.3008, 0.188], ["Te", "8j", 0.1838, 0.3035, 0.558], ["Te", "8j", 0.1865, 0.101, 0.5616], ["Te", "8j", 0.1869, 0.2008, 0.0625], ["Te", "8j", 0.1873, 0.3995, 0.0653], ["Cl", "2d", 0, 0.5, 0.5]]}}, "notes_on_the_results": {"notes": ["Through its 6 Te, each Ho shares edges with 6 to 9 Ho, and corners with 0 to 4 Ho (Ho–Te–Ho 176 to 179°). That count leaves out Cs and Cl.", "The formation energy is relative to bcc Cs, hcp Ho (taken without spin, though weak 5d moments would lower that metal by about 20 meV per atom in r²SCAN with 4f frozen), trigonal Te and Cl₂ molecules.", "The relaxed crystal is itself among the listed phases, one from the Materials Project, and the Materials Project or the COD lists a sample in its space group.", "No moments survive from a start with parallel spins.", "The band gap is indirect, from a point near k = (0, 0, 0.33) to the zone-boundary point k = (0.5, 0.5, −0.5). At their nearest, the two edges' k-points lie 0.23 Å⁻¹ apart. The least direct gap lies at the zone-boundary point k = (0, 1, 0). The calculation leaves out spin–orbit coupling, which may narrow its gap. In our tests on 257 tellurides, it took 0.2 eV off the gap in the median, and up to 0.6. Here k is in the reciprocal axes of the conventional cell.", "A further run with spin–orbit coupling gave no result, since in it the electrons did not reach self-consistency."], "on_the_method": {"known_error": "On compounds with a large volume per atom in our tests, it missed measured formation enthalpies by 0.06 eV per atom and volumes by 1.7% on average. Its competing phases and elements may have used any of our builds. Put on one zero, their energies agreed within 0.13 meV per atom in nine of ten, but about one magnetic run in fifty ended in another state."}}, "run_times": {"relaxation_and_ground_state": ["The learned potential PET-OMat, first guess at the structure, which DFT may not use (62 atoms): 9 s on 4 vCPUs (AMD EPYC).", "Our DFT code, r²SCAN+rVV10 single point (62 atoms, 9 k-points, spin-polarised): 58 s on 16 vCPUs (Intel Xeon).", "Our DFT code, r²SCAN+rVV10 relaxation, 2 runs (62 atoms): 91 s (3×3×3 k-mesh, 2 steps) and 2.2 min (9 k-points, 6 steps) on 16 vCPUs (Intel Xeon).", "Our DFT code, r²SCAN+rVV10 single point with band energies, 2 runs (62 atoms, 9 k-points): 2.6 min (bands at 38 k-points) and 5.7 min (bands at 46 k-points) on 16 vCPUs (Intel Xeon)."]}}